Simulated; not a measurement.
{"formula": "C14H28N2O4", "space_group": "P-1", "property": "effective masses", "method": {"name": "r²SCAN+rVV10 without spin–orbit coupling or phonons, as the bare bands' conductivity masses, averaged over each edge's carriers at 300 K", "program": "The DFT code and BoltzTraP2 26.3.1"}, "notes": ["A carrier's mass is the harmonic mean over directions.", "The distance to the next band is the least at one k-point, among the states within 0.1 eV of the edge.", "A density-of-states mass gives the effective density of states at 300 K, and can lie under the conductivity mass where a band isn't parabolic.", "Values are capped at 50 mₑ. A heavier mass is only rough, and the interpolation's noise can make it far too light.", "Coordinates of k are in the reciprocal axes of the conventional cell.", "The remaining notes are on the crystal's structure and ground state.", "In a crystal of molecules, the gap in r²SCAN+rVV10 was typically 35 to 45% narrower than by G₀W₀ in our tests."], "values": {"electron_mass_mₑ": "over 50", "electron_masses_by_direction_mₑ": {"at 15° from [1−10]": "over 50", "at 24° from the normal to the bc plane": "over 50", "at 11° from [11−1]": "over 50"}, "electron_density_of_states_mass_mₑ": 21, "effective_density_of_conduction_states_at_300_K_per_cm3": 2.4e+21, "conduction_bottom_at": "zone-boundary point k = (0.5, 0, −0.5)", "distance_to_the_next_conduction_band_eV": 2.11, "hole_mass_mₑ": 7.9, "hole_masses_by_direction_mₑ": {"along b": 2.7, "at 18° from a": "over 50", "at 11° from the normal to the ab plane": "over 50"}, "hole_density_of_states_mass_mₑ": 13, "effective_density_of_valence_states_at_300_K_per_cm3": 1.2e+21, "valence_top_at": "zone-boundary point k = (0.5, 0, −0.5)", "distance_to_the_next_valence_band_eV": 0.0}, "structure": {"cell": {"a": 5.483, "b": 7.196, "c": 10.321, "alpha": 94.74, "beta": 100.52, "gamma": 105.95}, "sites": [["C", "2i", 0.0548, 0.2361, 0.1013], ["C", "2i", 0.0657, 0.9317, 0.9813], ["C", "2i", 0.0806, 0.6222, 0.86], ["C", "2i", 0.2283, 0.8567, 0.5844], ["C", "2i", 0.2818, 0.1771, 0.7228], ["C", "2i", 0.3441, 0.6909, 0.5591], ["C", "2i", 0.3992, 0.0133, 0.6979], ["H", "2i", 0.0361, 0.7977, 0.607], ["H", "2i", 0.0973, 0.1253, 0.7533], ["H", "2i", 0.1968, 0.9242, 0.4939], ["H", "2i", 0.2459, 0.246, 0.6338], ["H", "2i", 0.2616, 0.2723, 0.1429], ["H", "2i", 0.2734, 0.9686, 0.0219], ["H", "2i", 0.2301, 0.5893, 0.4705], ["H", "2i", 0.3592, 0.6118, 0.1978], ["H", "2i", 0.3519, 0.6104, 0.6443], ["H", "2i", 0.3852, 0.4475, 0.8474], ["H", "2i", 0.4092, 0.9254, 0.3246], ["H", "2i", 0.4296, 0.9459, 0.7885], ["H", "2i", 0.4574, 0.2524, 0.4552], ["H", "2i", 0.4954, 0.7166, 0.0812], ["O", "2i", 0.0535, 0.5323, 0.2161], ["O", "2i", 0.3239, 0.6628, 0.9043], ["N", "2i", 0.4602, 0.3315, 0.8284]], "relaxed_in": "r²SCAN+rVV10", "starting_structure": "a measured one from the Crystallography Open Database"}, "ground_state": {"method": "r²SCAN+rVV10", "program": "dft", "energy_above_hull_meV_per_atom": 91, "magnetic_order": "none"}, "notes_on_the_results": {"notes": ["Electrons, whose edge lies at the zone-boundary point k = (0.5, 0, −0.5): 57 mₑ at 15° from [1−10], 130 at 24° from the normal to the bc plane and 220 at 11° from [11−1], with a harmonic mean of 100. Their density-of-states mass, with all bands and valleys, is 20.8 mₑ. At the edge's own wavevector, the next band lies 2.18 eV higher. Among the states within 0.1 eV of the edge, that vertical distance falls to about 2.11 eV.", "Holes, whose edge lies at the zone-boundary point k = (0.5, 0, −0.5): 2.74 mₑ along b, 94 at 18° from a and 250 at 11° from the normal to the ab plane, with a harmonic mean of 7.91. Their density-of-states mass, with all bands and valleys, is 13.2 mₑ. At the edge's own wavevector, the next band lies 0.11 eV lower. Among the states within 0.1 eV of the edge, that vertical distance falls to zero.", "The remaining notes are on the crystal's structure and ground state.", "Its volume ends 8% smaller than in the measured structure from which it began. The calculation leaves out thermal and zero-point expansion."], "on_the_method": {"known_error": "We have no test on crystals of molecules or on bands as narrow as its electrons' and holes', whose masses depend strongly on the functional, and whose real carriers often hop as small polarons."}}, "run_times": {"this_property": ["r²SCAN+rVV10 single point with band energies, 6 runs (48 atoms, 24 k-points): from 4 s (bands at 2 k-points) to 19 s (bands at 320 k-points) on 16 vCPUs (AMD EPYC), summing to 65 s.", "BoltzTraP2, band interpolation and Boltzmann transport (48 atoms, 6 bands, 436 irreducible k-points): 7 s on 4 vCPUs (AMD EPYC).", "Together these used 18 vCPU-minutes."]}}